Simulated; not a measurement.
{"formula": "Cu4Au2Al", "space_group": "I4/mmm", "property": "electric field gradients and quadrupole couplings", "method": {"name": "r²SCAN", "program": "dft", "known_error": "These runs use's own PAW data, which differ from the ground state's."}, "notes": ["The gradients are for atoms at rest. Vzz is the tensor's principal value of largest size. A coupling is the size of eQVzz/h, for the isotope's tabulated quadrupole moment Q (Stone, IAEA, INDC(NDS)-0833, 2021).", "Spin–orbit coupling is left out, which can move the gradients at and beside Au. In our tests it moved some heavy elements' by next to nothing, and Bi's in Bi₂Se₃ by over half."], "caution": "Some of these results are doubtful; see the notes after them.", "values": {"sites": {"Cu": {"Vzz_1e21_V_per_m2": 2.7, "asymmetry": 0.69, "isotope": "63Cu", "quadrupole_coupling_size_MHz": 14.4, "highest_NQR_line_MHz": 7.73}, "Au": {"Vzz_1e21_V_per_m2": 17.7, "asymmetry": 0.34, "Vzz_axis": "at right angles to c", "isotope": "197Au", "quadrupole_coupling_size_MHz": 235, "highest_NQR_line_MHz": 119}, "Al": {"Vzz_1e21_V_per_m2": 0.61, "asymmetry": 0.0, "isotope": "27Al", "quadrupole_coupling_size_MHz": 2.17, "highest_NQR_line_MHz": 0.652}}}, "structure": {"cell": {"a": 5.189, "c": 7.642}, "sites": [["Cu", "8f", 0.25, 0.25, 0.25], ["Au", "4c", 0, 0.5, 0], ["Al", "2a", 0, 0, 0]], "relaxed_in": "r²SCAN", "starting_structure": "a calculated one from the Alexandria database"}, "ground_state": {"method": "r²SCAN", "program": "dft", "energy_above_hull_meV_per_atom": 65, "magnetic_order": "none"}, "notes_on_the_results": {"notes": ["By Löwdin's projections in the DFT code, Au's d orbitals hold 9.70 electrons, and dxy + dx²−y² − (dxz + dyz)/2 − dz² is −0.08, with z along the axis of Vzz. These counts move charge from anions to cations, so they compare only between sites with like neighbours, and to about 0.03 electron. A positive imbalance makes Vzz more positive, but uneven p orbitals, which aren't counted, often outweigh it.", "The gradient at Au is less sure than the known error says. Those of linear gold(I) were 11 to 38% too small, and those of square-planar gold(III) up to 1.9 mm/s off, most of all where the measured one is near zero.", "At Cu and Al, a coarser mesh of k-points may change the gradient by up to a quarter, or by 0.04 × 10²¹ V/m² where it is small."]}, "run_times": {"this_property": ["r²SCAN single point with electric field gradients (7 atoms, 3,888 k-points): 79 s on 4 vCPUs (Intel Xeon).", "r²SCAN single point with electric field gradients on a coarser k-mesh as a check (7 atoms, 12×12×12 k-mesh): 39 s on 4 vCPUs (Intel Xeon).", "r²SCAN single point (7 atoms, 10×10×10 k-mesh): 42 s on 4 vCPUs (Intel Xeon).", "Together these used 11 vCPU-minutes."]}}